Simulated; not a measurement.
{"formula": "CsSbTeO6", "space_group": "P312", "property": "Bader charges", "method": {"name": "r²SCAN, with Bader's analysis of the density", "program": "our DFT code", "known_error": "In our tests on over 100 crystals, our DFT code's and VASP's mean charges of an element differed by 0.01 e in the median, and by about 0.3 e at most, in perchlorates, where our DFT code's match a calculation with all the electrons."}, "notes": ["A Bader charge is not an oxidation state: in a salt it's usually smaller, and in an alloy it also counts how the atoms share the space.", "Our own script averages the atoms' charges, and gives any maximum of the density on a bond between two like atoms of a non-metal or metalloid to those atoms.", "The values leave out spin–orbit coupling.", "The remaining notes are on the crystal's structure and ground state.", "The gap in r²SCAN is typically 20 to 30% too narrow, by our tests."], "caution": "The crystal's structure or ground state is in some doubt; see the notes after the results.", "values": {"mean_charges_e": {"Cs": 0.93, "Sb": 3.03, "Te": 3.38, "O": -1.22}, "mean_basin_volumes_Å3": {"Cs": 37.2, "Sb": 9.3, "Te": 8.8, "O": 16.3}}, "structure": {"cell": {"a": 5.261, "c": 6.838}, "sites": [["Cs", "1a", 0, 0, 0], ["Sb", "1d", "1/3", "2/3", 0.5], ["Te", "1f", "2/3", "1/3", 0.5], ["O", "6l", 0.3903, 0.0083, 0.6617]], "relaxed_in": "r²SCAN", "starting_structure": "a calculated one from the Alexandria database"}, "ground_state": {"method": "r²SCAN", "program": "our DFT code", "energy_above_hull_meV_per_atom": 34, "magnetic_order": "none"}, "notes_on_the_results": {"notes": ["The basins leave out 6% of the cell, where the density is under 0.001 electrons per bohr³.", "The remaining notes are on the crystal's structure and ground state.", "The crystal lies 34 meV per atom above another structure of this formula, one from the Materials Project in space group Imma."]}, "run_times": {"this_property": ["Our DFT code, r²SCAN single point with Bader charges (9 atoms, 294 k-points): 22 s on 4 vCPUs (Intel Xeon)."]}}